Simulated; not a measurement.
{"formula": "BiO(IO3)", "space_group": "Pca2_1", "property": "relaxed structure and ground state", "method": {"name": "PBE", "program": "dft", "in_general": "The crystal is relaxed with density functional theory in a plane-wave PAW code, using PBE, a GGA functional, with spin. DFT starts from a learned potential's guess (PET-MAD or PET-OMat) where that lies near the starting structure, and from the starting structure too where the guess goes far. A few collinear magnetic orders are tried wherever a moment survives, and the relaxation keeps the starting symmetry unless such an order lowers it. All this is at 0 K, for perfectly ordered crystals, without zero-point energy, spin–orbit coupling, a Hubbard U or long-range dispersion forces.", "caveats": ["Spin–orbit coupling, which is left out, may narrow this gap. In our tests on 266 insulators with bismuth, pooled over methods from PBE and r²SCAN to hybrids and G₀W₀, it took 0.45 eV off the gap in the median, and up to 1.7."]}, "values": {"volume_Å3_per_atom": 15.63, "density_g_per_cm3": 7.08, "formation_energy_eV_per_atom": -0.728, "band_gap_eV": 2.45, "least_direct_gap_eV": 2.66, "magnetic_order": "none"}, "structure": {"cell": {"a": 5.724, "b": 11.296, "c": 5.801}, "sites": [["Bi", "4a", 0.0211, 0.1085, 0], ["I", "4a", 0.0031, 0.3653, 0.4728], ["O", "4a", 0.1248, 0.2196, 0.3767], ["O", "4a", 0.1547, 0.705, 0.2164], ["O", "4a", 0.2386, 0.0007, 0.7333], ["O", "4a", 0.2489, 0.4332, 0.1283]], "relaxed_in": "PBE", "starting_structure": "a measured one from the Crystallography Open Database", "before_relaxation": {"space_group": "Pca2_1", "cell": {"a": 5.658, "b": 11.039, "c": 5.748}, "sites": [["Bi", "4a", 0.0209, 0.1104, 0], ["I", "4a", 0.0023, 0.3671, 0.4755], ["O", "4a", 0.1206, 0.2196, 0.3801], ["O", "4a", 0.152, 0.7021, 0.2179], ["O", "4a", 0.2336, 0.0032, 0.7279], ["O", "4a", 0.2474, 0.4328, 0.1276]]}}, "measured": ["Measured at an unlisted temperature: a = 5.658 Å, b = 11.039 Å and c = 5.748 Å (Nguyen et al., Journal of the American Chemical Society, 2011; COD 4106584). The relaxed volume is 4.5% larger. In the measured cell, the relaxed fractional coordinates put every atom within 0.06 Å of its measured place."], "notes_on_the_results": {"notes": ["Relaxed BiO(IO₃): space group Pca2_1, 24 atoms in the primitive cell, 15.63 Å³ per atom, 7.08 g/cm³", "Neighbours: Bi has 7 O at 2.28 to 2.86 Å [1 more O at 3.23 Å]. I has 3 O (1 at 1.85, 1 at 1.86 and 1 at 1.87 Å) [IO₃ trigonal pyramid]. O1 has 1 I at 1.87 Å and 2 Bi at 2.49 and 2.59 Å. O2 has 1 I at 1.86 Å and 1 Bi at 2.86 Å (I–O–Bi 126°). O3 has 4 Bi at 2.28 to 2.56 Å. O4 has 1 I at 1.85 Å. The shortest Bi–Bi distance is 3.77 Å.", "The strongest bonds, judged by their lengths, form layers, and the shortest contact between those is I–O at 2.84 Å.", "Formation energy: −0.728 eV per atom, from rhombohedral Bi (space group R-3m), solid I₂ (space group Cmce) and O₂ molecules.", "Magnetism: no moments survive from a start with parallel spins.", "Band gap (PBE): 2.45 eV, indirect, from a point near k = (0.42, 0.5, 0) to the zone-boundary point k = (0, 0.5, 0). The least direct gap is 2.66 eV, at the zone-boundary point k = (0, 0.5, 0). Spin–orbit coupling, which is left out, may narrow this gap. In our tests on 266 insulators with bismuth, pooled over methods from PBE and r²SCAN to hybrids and G₀W₀, it took 0.45 eV off the gap in the median, and up to 1.7. Here k is in the reciprocal axes of the conventional cell."]}, "run_times": {"this_calculation": ["PBE single point (24 atoms, 24 k-points, spin-polarised): 22 s on 4 vCPUs (AMD EPYC).", "PBE relaxation (24 atoms, 24 k-points, 12 steps): 50 s on 4 vCPUs (AMD EPYC).", "PBE relaxation (24 atoms, 100 k-points, 2 steps): 12 s on 16 vCPUs (AMD EPYC).", "PBE single point with band energies (24 atoms, 24 k-points, bands at 57 k-points): 10 s on 16 vCPUs (AMD EPYC).", "PBE single point with band energies, 2 runs (24 atoms, 24 k-points): 16 s (bands at 21 k-points) and 20 s (bands at 25 k-points) on 4 vCPUs (AMD EPYC).", "Together these used 13 vCPU-minutes."]}}